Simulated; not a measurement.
{"step": "SiBrCl* → SiBr* + Cl*", "face": "ZrSi₂(021)", "about": "Part of a network of reactions for the thermal atomic layer deposition of ZrSi2 on itself. The slab was cut from the crystal at rev-vdW-DF2's lattice (a = 3.698, b = 14.789, c = 3.674 Å), and is 8.9 Å thick, with its lowest 56% of atoms held and Si outermost. In rev-vdW-DF2 it had the lowest surface energy, by only 2.8%, of 36 endings of 9 low-index faces that aren't polar, each in its smallest cell, at chemical potentials midway between those of the film's equilibria with its two neighbouring solids. In rev-vdW-DF2's tests of this slab with Cl, CO and an adatom, a finer k-mesh than the energies' moved an energy of adsorption by up to 0.02 eV (1.3%), a wider cell (where the site was the same) by 0.03 eV (2.3%), and more held layers by 0.10 eV (7.1%), where the percentages are of those energies' mean size. By rev-vdW-DF2's static energies this ending would take up more Si even at the film's Si-poor limit, so a lone fragment here binds to a face that would probably be partly covered.", "method": "Plane-wave PAW DFT in our DFT code. rev-vdW-DF2 made the structures and vibrations, from starts that learned potentials proposed, and r²SCAN+rVV10, optB88-vdW and RPBE are single points on those structures. optB88-vdW is close kin to rev-vdW-DF2, so their agreement shows little, and RPBE has no dispersion, so it binds large fragments too weakly. A star marks what is adsorbed. Each fragment is alone in its cell on a clean face, where a film that grows is crowded and rough. Energies are electronic, with no zero-point energy unless they say so. The slab is Zr18Si36, with its lowest 30 atoms held, in a cell of 0.92 nm² by 25 Å, with a dipole correction. Its k-mesh is 2×2 shifted for structures and 3×3 for energies, which are extrapolated from a Gaussian smearing of 0.2 eV. Each energy had a search for lower electronic states. rev-vdW-DF2's also tested for a magnet, and the other methods have spin only where it found one. Wavenumbers are with the slab held still, so by the reduced mass the stretch of a bond to one of its atoms is too low, by up to about half where that atom is much the lighter. Reactants and products are each at their lowest found, and apart, from runs that aren't among those timed here. Atoms count as bonded within 1.22 times the sum of their covalent radii plus 0.1 Å, and hollows of different stacking aren't told apart.", "search": "The learned potential PET-MAD began 18 scans and 40 guesses with the bonds half made, and refined the lowest, which it also tried at 24 other places. Another learned potential climbed from 32 copies of the lowest tops. DFT tried 4 of the lowest paths, and a lower one may exist. Moves between sites and conformers are taken to be faster than the step. One calculator jumped between all these structures, which is the likely cause of any warning on its trajectory's energy.", "known_errors": ["Against 15 barriers of small molecules on Ru, Rh, Ir and NiAl, derived from measurements (three are those of functionals that match molecular beams, one of them RPBE), the mean absolute error was 0.41 eV (46% of the mean size) in rev-vdW-DF2, 0.50 (55%) in r²SCAN+rVV10, 0.35 (39%) in optB88-vdW and 0.16 (18%) in RPBE. On average rev-vdW-DF2 put the 7 from the gas 0.56 eV (77%) too low, the 5 splittings on the surface 0.29 eV (31%) too low and the 3 recombinations 0.28 eV (22%) too high. In rev-vdW-DF2, 29 differences between them of over 0.2 eV (0.87 on average) were 58% off, and 86% had the right sign. So rev-vdW-DF2 missed our pass mark (0.2 eV and 25%, with differences under 50% off and 85% right in sign). RPBE met it. Trends between faces are barely tested. No measured case had a halogen, a precursor or a large ligand, or was on Mo or a silicide.", "A random 162 steps were searched again on PET-MAD alone, about three times as hard and from another seed. In rev-vdW-DF2 its top was over 0.1 eV lower (about 14% of a typical barrier) in 24, and that much higher in 11. Only 10 of the lower ones were converged saddles that lead to the products, and those were at most 0.5 eV lower.", "As a test of the program alone, VASP made r²SCAN+rVV10 single points on the same structures for 1099 steps of smaller fragments without spin. Its barriers differed from our DFT code's by a mean 0.004 eV (0.6% of their mean size), and by at most 0.03."], "outcome": "The top is a saddle that was converged on DFT's forces, with a negative curvature along its mode. DFT relaxations from its two sides gave the structures before and after it. Those could stop at 0.05 eV/Å, so either may be a shelf and no true minimum. The saddle's mode hardly changes the reacting Cl–Si distance, so it's mainly another motion, such as a turn, a slide or an approach to the slab.", "top_above_the_reactants_eV": {"rev-vdW-DF2": 0.22, "r²SCAN+rVV10": 0.34, "optB88-vdW": 0.26, "RPBE": 0.29, "range": "0.12 eV, 43% of their mean size (0.12 eV without RPBE)"}, "reaction_energy_eV": {"rev-vdW-DF2": -0.88, "r²SCAN+rVV10": -0.91, "optB88-vdW": -0.79, "RPBE": -0.81, "range": "0.12 eV, 14% of their mean size (0.12 eV without RPBE)", "signs": "agree"}, "rates": {"about": "By transition-state theory, at kT/h over the highest in free energy of the top and the two sides, with no tunnelling, diffusion or count of equivalent paths. Where two fragments meet, a constant is per site, and is to be multiplied by both coverages. The adsorbate's atoms vibrate harmonically on a rigid slab, with imaginary modes and those under 50 cm⁻¹ raised to that, which understates the entropy of what is loosely bound.", "°C": [200, 300, 400], "forward": {"rev-vdW-DF2_zero_point_change_to_the_top_eV": -0.01, "rev-vdW-DF2_prefactor_over_the_top_at_300_°C_per_s": "1.4e+12", "log10_rate_constant_per_s": {"rev-vdW-DF2": [10.0, 10.4, 10.6], "r²SCAN+rVV10": [8.7, 9.3, 9.7], "optB88-vdW": [9.5, 10.0, 10.3], "RPBE": [9.2, 9.8, 10.1], "range": [1.3, 1.1, 0.9], "range_without_RPBE": [1.3, 1.1, 0.9]}}, "backward": {"rev-vdW-DF2_zero_point_change_to_the_top_eV": -0.01, "rev-vdW-DF2_prefactor_over_the_top_at_300_°C_per_s": "3.0e+12", "log10_rate_constant_per_s": {"rev-vdW-DF2": [0.9, 2.9, 4.3], "r²SCAN+rVV10": [-0.7, 1.6, 3.2], "optB88-vdW": [1.4, 3.3, 4.7], "RPBE": [0.9, 2.9, 4.3], "range": [2.1, 1.7, 1.5], "range_without_RPBE": [2.1, 1.7, 1.5]}}}, "in_rev-vdW-DF2": {"apart": {"SiBrCl*": "Si to 2 Si and 1 Zr", "Cl*": "Cl to 1 Si and 1 Zr", "SiBr*": "Si to 3 Si and 2 Zr"}, "along_the_path": {"before": {"eV_against_the_top_on_the_structures_mesh": -0.22, "parting_Cl1–Si2_Å": 2.09, "bonded": "Si to 2 Si and 1 Zr"}, "top": {"eV_against_the_top_on_the_structures_mesh": 0.0, "parting_Cl1–Si2_Å": 2.31, "bonded": "Cl to 1 Zr; Si to 2 Si and 1 Zr"}, "after": {"eV_against_the_top_on_the_structures_mesh": -0.69, "parting_Cl1–Si2_Å": 4.11, "bonded": "Cl to 1 Si and 2 Zr; Si to 3 Si and 2 Zr"}}, "at_the_top": {"bonds_to_the_slab_Å": {"Cl1–Zr(s)": [2.77], "Si2–Si(s)": [2.36, 2.53], "Si2–Zr(s)": [3.19]}, "own_bonds_Å": {"Cl1–Si2": 2.31, "Si2–Br3": 2.27}, "bader_charge_e": -0.46, "bader_charges_e": {"Cl1": -0.69, "Si2": 0.84, "Br3": -0.62}, "work_function_eV": {"clean": 4.95, "with_it": 5.23}, "d_band_centre_of_the_bonded_atoms_when_clean_eV": 1.3, "largest_move_of_a_slab_atom_Å": 0.25, "wavenumbers_cm-1": "15i 43 66 86 139 167 240 271 398", "structure_Å": "Cl1 0.00 0.00 1.78; Si2 0.51 -2.08 0.94; Br3 1.08 -3.02 2.93; Zr(s) -0.21 0.37 -0.96; Si(s) 2.12 -1.24 -0.56; Si(s) 0.08 -4.12 -0.49"}}, "run_times": ["a search for a fragment's poses with the learned potential PET-MAD (57 atoms): 176 s on 16 vCPUs (Intel Xeon).", "a search for a step's saddles with the learned potential PET-MAD (57 atoms): 592 s on 16 vCPUs (AMD EPYC).", "rev-vdW-DF2 search for a saddle and its ends in our DFT code, with the learned potential PET-MAD choosing the steps, 2 runs (57 atoms): 232 to 315 s each on 16 vCPUs (AMD EPYC).", "rev-vdW-DF2 relaxation of a slab in our DFT code (54 atoms): 18 s on 16 vCPUs (AMD EPYC).", "rev-vdW-DF2 single point on a slab in our DFT code, with a search for lower electronic states, 3 runs (54 to 57 atoms): 11 to 177 s each on 16 vCPUs (AMD EPYC, Intel Xeon).", "r²SCAN+rVV10 single point on a slab in our DFT code, with a search for lower electronic states, 2 runs (54 to 57 atoms): 103 to 105 s each on 16 vCPUs (Intel Xeon).", "optB88-vdW single point on a slab in our DFT code, with a search for lower electronic states, 2 runs (54 to 57 atoms): 17 to 50 s each on 16 vCPUs (AMD EPYC, Intel Xeon).", "RPBE single point on a slab in our DFT code, with a search for lower electronic states, 2 runs (54 to 57 atoms): 16 s each on 16 vCPUs (AMD EPYC).", "searches for saddles and their ends with a learned potential, and not DFT (57 atoms): 17 s on one shared H100.", "rev-vdW-DF2 force constants of an adsorbate by finite differences in our DFT code (57 atoms): 147 s on 16 vCPUs (AMD EPYC)."]}